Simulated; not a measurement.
{"material": "amorphous B₆₃Si₃₇ at 2.404 g/cm³", "family": "covalent amorphous films", "design": {"base": "Si", "second": "B", "second_percent": 63, "third": null, "third_percent": 0, "fourth": null, "fourth_percent": 0, "packing": 101}, "nominal_atomic_percent": {"B": 63.0, "Si": 37.0}, "method": "One cell of this glass, which learned potentials quenched from the melt and DFT then relaxed. One cell's values scatter about the glass's. Springs hindered gas molecules from forming while it was hot, and where there is Si they also hinder any O from bonding to C or H. The density is an input. So fast a quench leaves far more dangling bonds than a real film has, and the composition may really crystallise or unmix. VASP then calculated the cells in r²SCAN+rVV10 at one k-point, without spin. A cell counts as relaxed if no force is over 0.15 eV/Å. A learned potential proposes how the ions follow a strain or a field, and directions in which it slides are pinned. That can leave one cell's modulus a fifth too high. The moduli are Voigt's averages, an upper bound. Neighbours are counted within 0.4 Å of the sum of their covalent radii but not across four-membered rings, and their means are over the atoms other than hydrogen. The mean bond length averages each kind of bond's median, and leaves out bonds to hydrogen. The formation energy is from the elements' crystals and molecules, whose runs had their own cutoff and k-meshes, with no correction. The electrons' responses are plain r²SCAN's. The spectrum is of independent electrons on a finer mesh, with the empty bands raised by HSE06's shift. The index is at 633 nm, from ε∞ in a finite field, with that spectrum's dispersion. A defect's absorption can pull a cell's index below √ε∞.", "check_against_measurements": {"summary": "Against measurements on deposited films, at their measured densities, this method's mean error, and its root-mean-square error in a change, were: Young's modulus 15% high and 31% (9 cases, and 4 with no value); index 31% high and 76% (10 cases, and 7 with no value); dielectric constant κ 4% low and 23% (13 cases, and 1 with no value). Over amorphous materials of all sorts, they were 1% high and 2% for 50 bond lengths, and 1% high and 13% for 53 coordination numbers. The index did no better than predicting no change. No formation energy or thermal conductivity was compared.", "properties": {"Young's modulus": {"bar": "missed, with an error in a change of 31%, against a bar of 22% and 143% for predicting no change", "least_change_taken_as_resolved": "37%"}, "dielectric constant κ": {"bar": "missed, with an error in a change of 23%, against a bar of 15% and 40% for predicting no change", "least_change_taken_as_resolved": "27%"}, "mean bond length": {"bar": "missed, with an error in a change of 2.7% among films, against a bar of 2% and 22% for predicting no change", "least_change_taken_as_resolved": "4%"}, "mean coordination number": {"bar": "missed, with an error in a change of 13% (15% among films), against a bar of 10% and 69% for predicting no change", "least_change_taken_as_resolved": "17%"}}, "failed": {"refractive index": "an error in a change of 76%, against a bar of 3.5% and 18% for predicting no change"}}, "atoms_in_the_cell": {"B": 64, "Si": 38}, "density_g_per_cm3": 2.404, "youngs_modulus_gpa": 181.231, "mean_coordination": 5.118, "mean_bond_length_angstrom": 1.955, "formation_energy_ev_per_atom": 0.214, "pressure_gpa": -0.471, "bulk_modulus_gpa": 118.28, "shear_modulus_gpa": 72.805, "hse06_gap_between_levels_at_gamma_ev": 0.386, "failures": ["It gave no response to a field. Its gap in r²SCAN is under 0.25 eV, which is too narrow for a finite field."], "structure_from_the_learned_potential": {"cubic_cell_side_angstrom": 10.671, "positions_angstrom": {"B": [[8.607, 10.284, 1.756], [6.487, 1.623, 1.769], [5.186, 9.655, 8.229], [8.027, 1.047, 2.509], [4.485, 3.569, 4.994], [5.819, 10.056, 3.284], [8.307, 3.396, 9.786], [2.102, 8.66, 6.18], [2.267, 10.566, 3.983], [7.803, 1.451, 7.505], [5.097, 4.31, 0.926], [10.059, 3.586, 1.738], [4.067, 4.247, 6.706], [5.542, 8.822, 9.67], [7.546, 10.22, 3.276], [5.381, 5.081, 10.044], [1.616, 3.407, 5.381], [5.868, 10.06, 6.689], [3.181, 2.874, 5.997], [8.621, 4.161, 0.881], [2.625, 6.587, 10.312], [10.41, 9.438, 4.834], [6.277, 1.16, 6.633], [6.492, 1.022, 3.397], [2.906, 2.759, 10.132], [2.09, 7.711, 4.623], [3.123, 9.155, 4.825], [3.967, 8.736, 8.932], [0.574, 8.079, 5.565], [2.514, 2.119, 1.074], [2.299, 4.13, 6.901], [0.673, 9.703, 6.334], [5.498, 0.583, 0.723], [5.125, 6.059, 1.136], [3.522, 6.767, 1.096], [5.035, 0.798, 2.419], [2.686, 1.041, 10.328], [1.43, 5.556, 9.769], [7.775, 9.291, 0.71], [2.66, 6.075, 4.762], [1.483, 5.157, 5.732], [7.705, 1.747, 9.246], [2.974, 3.14, 4.218], [3.918, 5.086, 1.982], [2.169, 8.916, 3.322], [1.511, 7.298, 9.355], [0.314, 6.463, 8.727], [8.487, 0.09, 8.289], [3.007, 5.741, 6.57], [3.603, 4.762, 3.686], [7.6, 10.589, 6.659], [3.393, 3.665, 0.897], [4.438, 3.594, 10.132], [9.735, 6.072, 7.86], [6.198, 1.93, 8.219], [6.61, 9.0, 2.046], [0.558, 8.225, 3.798], [1.907, 4.572, 4.118], [5.017, 9.811, 1.732], [6.131, 9.593, 0.39], [2.267, 10.377, 5.797], [0.779, 0.182, 4.95], [0.723, 9.919, 3.382], [4.97, 0.642, 7.741]], "Si": [[0.548, 1.886, 1.205], [8.87, 7.94, 10.486], [6.344, 7.084, 4.644], [8.559, 6.192, 1.32], [9.348, 2.441, 3.21], [4.728, 1.469, 9.752], [5.373, 3.803, 8.175], [10.482, 10.33, 8.172], [9.042, 2.66, 6.515], [4.637, 5.625, 5.256], [6.54, 6.982, 2.239], [0.127, 2.055, 5.095], [6.814, 3.487, 1.391], [1.599, 3.782, 8.777], [4.613, 6.935, 9.934], [3.295, 8.692, 1.697], [6.123, 2.325, 4.93], [0.553, 4.877, 2.703], [2.026, 5.282, 1.044], [8.121, 7.001, 8.486], [1.525, 1.277, 8.667], [5.15, 9.182, 4.973], [7.133, 5.003, 9.103], [10.249, 3.391, 10.36], [7.177, 9.138, 8.176], [2.788, 7.548, 7.691], [9.999, 6.764, 3.076], [2.728, 9.681, 10.305], [3.185, 1.502, 2.98], [10.583, 10.334, 1.575], [9.501, 4.159, 8.167], [0.329, 8.949, 10.059], [7.497, 0.593, 0.23], [8.007, 3.764, 4.688], [3.15, 1.099, 6.935], [8.51, 9.933, 4.967], [8.505, 6.055, 4.792], [10.516, 6.317, 6.081]]}}, "structure_relaxed_by_dft": {"cubic_cell_side_angstrom": 10.671, "positions_angstrom": {"B": [[8.617, 10.35, 1.709], [6.506, 1.612, 1.749], [5.177, 9.599, 8.222], [8.053, 1.037, 2.594], [4.475, 3.583, 5.004], [5.816, 10.067, 3.29], [8.283, 3.404, 9.745], [2.107, 8.657, 6.16], [2.267, 10.568, 3.969], [7.796, 1.47, 7.487], [5.12, 4.327, 0.935], [10.021, 3.6, 1.701], [4.047, 4.254, 6.708], [5.462, 8.836, 9.708], [7.529, 10.185, 3.252], [5.392, 5.034, 9.996], [1.606, 3.414, 5.391], [5.834, 10.08, 6.669], [3.173, 2.876, 6.004], [8.611, 4.183, 0.771], [2.698, 6.604, 10.393], [10.408, 9.428, 4.821], [6.244, 1.186, 6.614], [6.482, 1.05, 3.389], [2.962, 2.701, 10.146], [2.09, 7.705, 4.604], [3.124, 9.153, 4.811], [3.914, 8.664, 8.954], [0.563, 8.067, 5.564], [2.516, 2.148, 1.109], [2.277, 4.147, 6.897], [0.676, 9.691, 6.301], [5.485, 0.564, 0.738], [5.164, 6.085, 1.206], [3.566, 6.775, 1.179], [5.019, 0.79, 2.434], [2.631, 1.027, 10.341], [1.542, 5.612, 9.783], [7.774, 9.309, 0.728], [2.649, 6.075, 4.749], [1.466, 5.169, 5.739], [7.69, 1.731, 9.237], [2.969, 3.133, 4.225], [3.944, 5.082, 2.022], [2.166, 8.912, 3.319], [1.636, 7.307, 9.343], [0.306, 6.503, 8.914], [8.481, 0.097, 8.261], [2.999, 5.756, 6.563], [3.59, 4.757, 3.704], [7.565, 10.607, 6.614], [3.43, 3.648, 0.925], [4.432, 3.592, 10.129], [9.76, 6.129, 7.992], [6.19, 1.939, 8.228], [6.593, 9.004, 2.074], [0.56, 8.207, 3.784], [1.878, 4.569, 4.111], [4.997, 9.814, 1.754], [6.119, 9.548, 0.415], [2.274, 10.372, 5.784], [0.794, 0.179, 4.939], [0.718, 9.912, 3.376], [4.945, 0.643, 7.746]], "Si": [[0.559, 1.85, 1.195], [8.833, 7.95, 10.45], [6.379, 7.064, 4.669], [8.556, 6.194, 1.246], [9.415, 2.408, 3.218], [4.73, 1.402, 9.762], [5.367, 3.802, 8.128], [10.474, 10.334, 8.108], [9.07, 2.684, 6.533], [4.627, 5.632, 5.252], [6.584, 6.984, 2.274], [0.135, 2.041, 5.104], [6.843, 3.481, 1.369], [1.572, 3.815, 8.794], [4.65, 6.905, 10.021], [3.302, 8.699, 1.722], [6.118, 2.355, 4.912], [0.522, 4.884, 2.689], [2.064, 5.302, 1.078], [8.072, 7.031, 8.435], [1.499, 1.301, 8.678], [5.148, 9.164, 4.965], [7.125, 4.993, 8.996], [10.173, 3.242, 10.307], [7.184, 9.156, 8.094], [2.788, 7.558, 7.628], [9.962, 6.788, 3.032], [2.7, 9.68, 10.397], [3.194, 1.502, 3.006], [10.586, 10.325, 1.573], [9.571, 4.197, 8.163], [0.327, 8.912, 9.949], [7.453, 0.588, 0.201], [8.042, 3.788, 4.699], [3.121, 1.099, 6.939], [8.498, 9.913, 4.941], [8.583, 6.062, 4.806], [10.496, 6.318, 6.17]]}}, "run_times": ["melt and quenches on learned NEPs in LAMMPS, and an anneal on PET-MAD-S 1.6, 6 runs (98 to 102 atoms): 5,858 to 9,469 s each on 4 vCPUs (AMD EPYC).", "r²SCAN+rVV10 relaxation in VASP, 6 runs (98 to 102 atoms): 358 to 860 s each on 16 vCPUs (AMD EPYC, Intel Xeon).", "r²SCAN response to a field in VASP, 2 runs (98 to 99 atoms): 549 to 1,470 s each on 16 vCPUs (AMD EPYC, Intel Xeon).", "r²SCAN+rVV10 force constants in VASP, 2 runs (98 to 99 atoms): 445 to 570 s each on 16 vCPUs (AMD EPYC).", "r²SCAN+rVV10 elastic constants in VASP, 6 runs (98 to 102 atoms): 539 to 2,158 s each on 16 vCPUs (AMD EPYC, Intel Xeon).", "HSE06 levels in VASP, 4 runs (98 to 102 atoms): 39 to 63 s each on 16 vCPUs (AMD EPYC, Intel Xeon).", "r²SCAN optical spectrum in VASP, 4 runs (98 to 102 atoms): 217 to 292 s each on 16 vCPUs (AMD EPYC, Intel Xeon).", "r²SCAN response to a field in VASP, with no result, 2 runs: 24 to 44 s each on 16 vCPUs (AMD EPYC, Intel Xeon)."]}